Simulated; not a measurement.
{"formula": "Y6MgAg5", "space_group": "Immm", "property": "relaxed structure and formation energy", "method": {"name": "r²SCAN", "program": "dft", "known_error": "On alloys and other crystals with few anions or none in our tests, it missed measured formation enthalpies by 0.05 eV per atom and volumes by 1.5% on average. Its competing phases and elements may have used any of our builds. Put on one zero, their energies agreed within 0.13 meV per atom in nine of ten, but about one magnetic run in fifty ended in another state."}, "notes": ["A learned potential took the relaxation's first steps, and DFT finished it. No distortion of lower symmetry was looked for, except any that an order of spins or orbitals brings, so the crystal may be unstable against one.", "The hull is built from a list of measured and predicted phases of these elements, in the same method. Most of those were relaxed by a learned potential and then loosely by DFT, which in a few left the potential's cell as it was.", "In our tests the cohesive energies of 22 transition metals missed by 0.4 eV per atom on average, and a compound carries its elements' errors in proportion.", "The states at the Fermi level are averaged over about 0.1 eV.", "A label such as Y1 counts that element's sites, in the structure's order.", "The formation energy is relative to hcp Y (ferromagnetic in r²SCAN, unlike the real metal; the moments lower that metal by about 40 meV per Y atom), hcp Mg and fcc Ag.", "Our list of phases has no other structure of this formula, so none was compared."], "structure": {"cell": {"a": 5.157, "b": 7.307, "c": 15.5}, "sites": [["Y", "4g", 0, 0.2602, 0], ["Y", "8l", 0, 0.2459, 0.3294], ["Mg", "2b", 0, 0.5, 0.5], ["Ag", "2c", 0.5, 0.5, 0], ["Ag", "4i", 0, 0, 0.1551], ["Ag", "4j", 0.5, 0, 0.3332]], "relaxed_in": "r²SCAN", "before_relaxation": {"source": "a calculated one from the Alexandria database", "space_group": "Immm", "cell": {"a": 5.194, "b": 7.283, "c": 15.631}, "sites": [["Y", "4g", 0, 0.2591, 0], ["Y", "8l", 0, 0.2464, 0.3298], ["Mg", "2b", 0, 0.5, 0.5], ["Ag", "2c", 0.5, 0.5, 0], ["Ag", "4i", 0, 0, 0.156], ["Ag", "4j", 0.5, 0, 0.3332]]}}, "values": {"formation_energy_eV_per_atom": -0.278, "energy_above_hull_meV_per_atom": 10, "cohesive_energy_eV_per_atom": 3.68, "band_gap_eV": 0.0, "states_at_fermi_level_per_eV_per_atom": 0.61, "unenhanced_sommerfeld_coefficient_mJ_per_K2_per_mol_of_atoms": 1.44, "density_g_per_cm3": 6.24, "volume_Å3_per_atom": 24.34, "magnetic_order": "none", "dimensions_of_bonding": 3, "is_polar": false, "nearest_neighbours_Å": {"Y–Ag": 3.07, "Y–Mg": 3.2}, "neighbours": {"Y1": "6 Ag (2 at 3.07 and 4 at 3.12 Å), 2 Mg at 3.20 Å and 6 Y (1 at 3.50, 4 at 3.69 and 1 at 3.80 Å)", "Y2": "7 Ag at 3.13 to 3.24 Å, 1 Mg at 3.23 Å and 6 Y at 3.56 to 3.71 Å", "Mg": "8 Y (4 at 3.20 and 4 at 3.23 Å) and 6 Ag (4 at 3.53 and 2 at 3.65 Å)", "Ag1": "8 Y (4 at 3.12 and 4 at 3.20 Å), 4 Ag at 3.65 Å and 2 Mg at 3.65 Å", "Ag2": "8 Y (2 at 3.07, 4 at 3.19 and 2 at 3.24 Å), 2 Mg at 3.53 Å and 2 Ag at 3.66 Å", "Ag3": "8 Y (2 at 3.12, 2 at 3.13 and 4 at 3.14 Å) and 4 Ag (2 at 3.65 and 2 at 3.66 Å)"}, "lowest_mixture_of_other_formulas": [{"formula": "YAg", "space_group": "Pm-3m", "share_of_atoms": 0.833, "formation_energy_eV_per_atom": -0.323, "structure_is_from": "the Materials Project"}, {"formula": "YMg", "space_group": "Pm-3m", "share_of_atoms": 0.167, "formation_energy_eV_per_atom": -0.112, "structure_is_from": "the Materials Project"}], "energy_above_that_mixture_meV_per_atom": 10}, "notes_on_the_results": {"notes": ["The relaxed crystal is itself among the listed phases, one from Alexandria.", "No lower state came from starting with parallel or opposed spins."]}, "run_times": {"relaxation_and_ground_state": ["The learned potential PET-MAD, first guess at the structure, which DFT may not use (12 atoms): 12 s on 4 vCPUs (AMD EPYC).", "r²SCAN single point, 9 runs (12 atoms): from 16 s (135 k-points, light settings) to 41 s (135 k-points, spin-polarised, light settings) on 4 vCPUs (AMD EPYC), summing to 3.9 min.", "r²SCAN single point, 3 runs: from 9 s (12 atoms, 320 k-points) to 20 s (24 atoms, 64 k-points, spin-polarised, light settings) on 16 vCPUs (AMD EPYC), summing to 40 s.", "r²SCAN relaxation (12 atoms, 135 k-points, 4 steps): 12 s on 16 vCPUs (AMD EPYC).", "r²SCAN single point with band energies (12 atoms, 160 k-points, bands at 162 k-points): 18 s on 16 vCPUs (AMD EPYC).", "Together these used 35 vCPU-minutes."]}}